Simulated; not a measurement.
{"kind": "the pinning of a ferroelectric domain wall by a point defect", "material": "ZrO₂", "phase": "the polar orthorhombic phase (Pca2₁), with its long axis a, its polar and spacer layers of oxygen stacked along b, and its polar axis c. Its non-polar parent is taken as the cubic fluorite", "condition": "on its own relaxed lattice", "wall": "180° wall on (100), with the tetragonal pattern reversed and the polar layers in register", "domains": "B is A under the operation (a,b,−c) about a cation's site of the cubic fluorite. The tetragonal pattern is the oxygen columns' alternating shift along a.", "route": "As the wall moves, the threefold oxygens pass through the cations' plane, into the next tetrahedron along c.", "defect": "Hf in place of Zr, neutral", "site": "at (0, 0, 0) of the non-polar parent's cell", "method": "Plane-wave PAW DFT at 0 K, with no applied field and no zero-point energy, in our DFT code, whose builds are named with the runs below. The main method is r²SCAN+rVV10, on whose forces the structures were relaxed. The periodic cell has 192 sites and two walls, and is 42 Å long. Its vectors are held at the clean cell's, midway through a step. The defect repeats every 7.2 Å along the wall, one to 51 Å², and every energy is for that area. One wall was put at 6 places, 2.6 Å apart. At each, the defect began on its own site, wherever the switching had carried that, and its diffusion wasn't searched. Deep in a domain the defect lies 11.9 Å or more from either wall. Each time DFT relaxed it, the learned potential PET-MAD then relaxed 11 shaken copies, and DFT tried the lowest other forms that it found, and those from the wall's other places, if any. PET-MAD also relaxed up to 10 starts each time with one nearby oxygen moved by about 1 Å. DFT tried up to three low forms from those, and any like forms from the other places, short of a hop, which lowered none of the structures. A wall's stated distance leaves out any slide or lean of under a fifth of a step. At its lowest place, the host's moves and any empty site count from a clean cell whose wall lies only about there, which can shift them by 0.1 Å or more. A climbing elastic band joins each place to the next. It began on the clean wall's path, and on another too where PET-MAD found a lower one from other orders of the moving rows. The values in r²SCAN, PBEsol, LDA and HSE06 are single points on the main method's structures, stretched to each one's own lattice, which tend to agree better than separate relaxations would. Our DFT code's energies are on a shifted 2×2×1 k-mesh, at a cutoff of 540 eV (510 in HSE06). Its search for lower electronic states was on for each of those points, which were closed shells, without spin.", "numerical_checks": "For 55 cases in AlN, GaN and ZnO, a cell of 1.5 or 2 times the area, with longer columns, changed 54 bindings by 0.012 eV on average (7% of their mean size, and 0.15 eV at most, though some under 0.04 eV rose by half or more), and one by 0.22 eV, or 46% (GaN's N vacancy with a charge of +3, which took another form in the wider cell). But the barrier through the defect, less the clean wall's, fell in 46 of the 47 that have one, on average by about 100% of its mean size, and in nine enough to change its sign. For three defects in PbTiO₃, at 2.25 times the area, those two changes were 27% and 87%. For six at HfO₂'s Pbca wall, at twice the area, they were 7% and 104%, and for a charged vacancy the second changed sign. At another of HfO₂'s (010) walls three bindings fell by 8 to 38%, most for a charged vacancy that had held the wall partway through a step. So barriers, and such bindings, hold only for the cell that is named. Other walls of fluorites, and the niobates, hadn't been compared so. In 16 cases VASP's bindings on the same structures differed by 4% on average. Three times as many shaken copies changed none of 15 defects in AlN, HfO₂ and PbTiO₃ by over 1 meV, but shakes can miss a lower form altogether. Only fluorites can have had such starts, and the method says if they did. ", "series": ["The 180° wall on (100), with the tetragonal pattern reversed and the polar layers in register, moving so that the threefold oxygens pass through the cations' plane, into the next tetrahedron along c, in ZrO₂, on its own relaxed lattice, with a defect at (0, 0, 0) of the non-polar parent's cell, in a supercell of 192 sites, changing the defect", "The 180° wall on (100), with the tetragonal pattern reversed and the polar layers in register, moving so that the threefold oxygens pass through the cations' plane, into the next tetrahedron along c, with Hf in place of a cation, neutral, at (0, 0, 0) of the non-polar parent's cell, in a supercell of 192 sites, changing the crystal"], "lab_check": "No measured wall energy, barrier or binding energy was found for HfO₂ or ZrO₂, so these values are unchecked. Of the first twelve 180° walls calculated in Hf₀.₅Zr₀.₅O₂, the main method's lowest is the one that is locally Pbca, which is the one that has been imaged (PMC8814215). That is a weak test, since earlier calculations agree. A preprint's line scans find more La at two of HfO₂'s walls than in the domains (arXiv:2603.15041), and our mark, set beforehand, was that La paired with a vacancy binds by over 0.05 eV at more than half of the walls. It does so at four of the six that were calculated, one of them by only 0.07 eV, and the other two give no binding, since the vacancy hops. That too is weak, as it tests only a sign, and our rule for telling a hop was settled after those runs.", "frame": "The wall lies in the xy plane, with the domain A above it and B below, and a step moves it upwards, so that B grows. From the non-polar parent, A's cations are shifted against its anions towards +x, and B's towards −x, and at a 90° wall both towards +z as well. A row is a line of atoms along x.", "meanings": "The binding energy is how far the lowest of the wall's places lies below the defect deep in the domain that it prefers. It's about zero or negative for a defect that repels the wall. The highest climb is the largest rise from any place to a later one as the wall passes, where steps beyond those calculated are taken to have the clean barrier.", "binding_energy_eV": {"r²SCAN+rVV10": 0.004, "r²SCAN": 0.004, "PBEsol": 0.003, "LDA": 0.002, "HSE06": 0.004}, "energy_deep_in_B_less_that_deep_in_A_eV": {"r²SCAN+rVV10": 0.0, "r²SCAN": 0.0, "PBEsol": 0.0, "LDA": 0.0, "HSE06": 0.0}, "clean_wall's_barrier_eV": {"r²SCAN+rVV10": 0.077, "r²SCAN": 0.071, "PBEsol": 0.086, "LDA": 0.103, "HSE06": 0.079}, "barrier_of_the_step_through_the_defect_upwards_and_downwards_eV": {"r²SCAN+rVV10": [0.118, 0.096], "r²SCAN": [0.11, 0.087], "PBEsol": [0.117, 0.1], "LDA": [0.136, 0.119], "HSE06": [0.11, 0.091]}, "highest_climb_to_pass_the_defect_upwards_and_downwards_eV": {"r²SCAN+rVV10": [0.133, 0.129], "r²SCAN": [0.125, 0.12], "PBEsol": [0.13, 0.127], "LDA": [0.149, 0.147], "HSE06": [0.123, 0.118]}, "agreement": "Every method puts the defect's binding energy to the wall within 0.02 of zero. The methods agree on the sign of the barrier of the step through the defect, as the mean of its two directions, less the clean wall's, and span 27% of the largest value. The methods agree on the sign of the highest climb to pass the defect, in the harder direction, less the clean wall's barrier, and span 21% of the largest value.", "as_the_wall_passes": {"states": ["defect deep in A", "wall 6.6 Å below the defect", "top of band 1", "wall 4.0 Å below the defect", "top of band 2", "wall 1.3 Å below the defect", "top of band 3", "wall 1.3 Å above the defect", "top of band 4", "wall 3.9 Å above the defect", "top of band 5", "wall 6.5 Å above the defect", "defect deep in B"], "energies_eV": {"r²SCAN+rVV10": [0.0, -0.002, 0.073, -0.004, 0.076, 0.011, 0.129, 0.033, 0.094, 0.001, 0.077, 0.001, 0.0], "r²SCAN": [0.0, -0.002, 0.067, -0.004, 0.07, 0.011, 0.121, 0.034, 0.09, 0.001, 0.072, 0.003, 0.0], "PBEsol": [0.0, -0.001, 0.082, -0.003, 0.084, 0.01, 0.127, 0.027, 0.1, 0.0, 0.086, 0.002, 0.0], "LDA": [0.0, -0.001, 0.1, -0.003, 0.101, 0.011, 0.147, 0.027, 0.116, 0.0, 0.102, 0.001, 0.0], "HSE06": [0.0, -0.001, 0.075, -0.004, 0.077, 0.009, 0.119, 0.028, 0.096, 0.001, 0.079, 0.004, 0.0]}}, "in_r²SCAN+rVV10": {"clean_wall_energy_mJ_per_m2": 232, "single_domain": {"lattice_Å": {"a": 5.271, "b": 5.06, "c": 5.083}, "change_of_polarisation_as_the_wall_passes_by_Berry_phases_µC_per_cm2": 132.8}, "deep_in_A": {"Hf in place of Zr": {"distances_to_the_nearest_counter_ions_Å": [2.03, 2.12, 2.13, 2.14, 2.14, 2.23, 2.23, 3.3], "Bader_charge": 2.73}, "furthest_move_of_a_host_atom": "O, by 0.02 Å"}, "deep_in_B": {"Hf in place of Zr": {"distances_to_the_nearest_counter_ions_Å": [2.03, 2.11, 2.13, 2.14, 2.14, 2.23, 2.23, 3.29], "Bader_charge": 2.73}, "furthest_move_of_a_host_atom": "O, by 0.02 Å"}, "at_the_lowest_of_the_wall's_places": {"Hf in place of Zr": {"distances_to_the_nearest_counter_ions_Å": [2.04, 2.12, 2.13, 2.15, 2.16, 2.19, 2.23, 3.4], "Bader_charge": 2.73}, "furthest_move_of_a_host_atom": "O, by 0.02 Å"}}, "from_the_last_filled_level_to_the_first_empty_one_on_the_k-mesh_deep_in_A_deep_in_B_and_at_the_lowest_place_eV": {"r²SCAN+rVV10": [4.28, 4.29, 4.28], "HSE06": [5.41, 5.42, 5.41], "with_the_walls_and_no_defect": {"r²SCAN+rVV10": 4.28, "HSE06": 5.4}}, "structure_in_r²SCAN+rVV10": {"about": "The atoms within 3.9 Å of the defect at the lowest of the wall's places, in Å from it.", "atoms": ["Hf 0.000 0.000 0.000", "O 0.644 -1.745 -0.833", "O -1.256 0.985 -1.398", "O 0.682 -0.989 1.765", "O 1.269 1.365 1.064", "O -1.852 -0.987 0.489", "O 1.277 0.931 -1.520", "O -1.264 1.358 1.228", "O 3.219 -0.990 0.494", "Zr -2.535 -0.008 2.295", "Zr 2.541 -0.008 2.294", "O -1.983 -1.781 -2.194", "O 0.649 3.304 -0.831", "Zr 2.538 2.343 -0.333", "Zr -2.547 2.345 -0.336", "O 0.354 -0.848 -3.355", "Zr 0.008 2.347 2.624", "Zr 0.012 2.353 -2.623", "Zr 2.535 -2.716 -0.336", "Zr -2.545 -2.717 -0.333", "Zr 0.009 -2.700 -2.622", "Zr 0.008 -2.712 2.624", "Zr 2.514 0.010 -2.944"]}, "run_times": ["r²SCAN+rVV10 relaxation of the unit cell in our DFT code, with starts or steps proposed by the learned potential PET-MAD, and its Berry phases (12 atoms): 42 s on 8 vCPUs (AMD EPYC).", "r²SCAN+rVV10 relaxations and elastic bands of a clean wall in our DFT code, with starts or steps proposed by the learned potential PET-MAD and a rough term for long-range fields (96 atoms): 1,912 s on 16 vCPUs (Intel Xeon).", "r²SCAN+rVV10 single points in our DFT code, with a search for lower electronic states, 3 runs (96 to 192 atoms): 589 to 2,292 s each on 16 vCPUs (Intel Xeon).", "r²SCAN+rVV10 relaxations and elastic bands of the clean wall in the defect's cell, in our DFT code, with starts or steps proposed by the learned potential PET-MAD (192 atoms): 2,374 s on 32 vCPUs (AMD EPYC).", "r²SCAN+rVV10 relaxations of the defect with the wall at one place, in our DFT code, with starts or steps proposed by the learned potential PET-MAD, 8 runs (192 atoms): 154 to 413 s each on 16 vCPUs (AMD EPYC, Intel Xeon).", "r²SCAN+rVV10 relaxations in our DFT code, where the defect's forms at the wall's places differed, from each other's: 5 s on 16 vCPUs (AMD EPYC).", "a search by the learned potential PET-MAD for forms of the defect with one anion moved far, and r²SCAN+rVV10 relaxations in our DFT code of any low ones, 8 runs: 86 to 153 s each on 16 vCPUs (AMD EPYC, Intel Xeon).", "r²SCAN+rVV10 elastic bands of one step of the wall, in our DFT code, with starts or steps proposed by the learned potential PET-MAD, 5 runs (192 atoms): 1,090 to 1,517 s each on 16 vCPUs (AMD EPYC, Intel Xeon).", "r²SCAN relaxation of the unit cell in our DFT code, with starts or steps proposed by the learned potential PET-MAD, and its Berry phases (12 atoms): 49 s on 8 vCPUs (AMD EPYC).", "r²SCAN single points in our DFT code, with a search for lower electronic states, 2 runs (192 atoms): 1,275 to 1,863 s each on 16 vCPUs (AMD EPYC, Intel Xeon).", "PBEsol relaxation of the unit cell in our DFT code, with starts or steps proposed by the learned potential PET-MAD, and its Berry phases (12 atoms): 51 s on 8 vCPUs (AMD EPYC).", "PBEsol single points in our DFT code, with a search for lower electronic states, 2 runs (192 atoms): 203 to 387 s each on 16 vCPUs (AMD EPYC).", "LDA relaxation of the unit cell in our DFT code, with starts or steps proposed by the learned potential PET-MAD, and its Berry phases (12 atoms): 42 s on 8 vCPUs (AMD EPYC).", "LDA single points in our DFT code, with a search for lower electronic states, 2 runs (192 atoms): 201 to 918 s each on 16 vCPUs (AMD EPYC, Intel Xeon).", "HSE06 relaxation of the unit cell in our DFT code, with starts or steps proposed by the learned potential PET-MAD (12 atoms): 51 s on 8 vCPUs (AMD EPYC).", "HSE06 single points in our DFT code, with a search for lower electronic states, 2 runs (192 atoms): 3,836 to 15,568 s each on 32 vCPUs (Intel Xeon)."]}